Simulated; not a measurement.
{"formula": "SrZn2WN4", "space_group": "I-42m", "property": "lattice thermal conductivity", "of": {"temperature_K": 300}, "method": {"name": "the phonons' Boltzmann equation with three-phonon, four-phonon and isotope scattering, and wave-like tunnelling between branches, on forces from r²SCAN", "program": "The DFT code, phono3py 4.13 and FourPhonon 1.3, with our own scripts for the force constants", "known_error": "In our test of r²SCAN near 300 K on 44 crystals that are bonded in three dimensions, it lay typically 13% above single crystals' measured values and 50% above polycrystals', and one in ten was off by a factor of 2."}, "notes": ["The crystal is taken as perfectly ordered, and any mixing of its elements on one kind of site, as in a solid solution, would usually lower the conductivity, and greatly if their masses differ widely.", "The conductivity is a mean over directions, for the perfect lattice as it is at 0 K, whether or not that survives to this temperature.", "The force constants were fitted to the forces in 140 randomly displaced supercells, with Born charges found by perturbation theory with r²SCAN.", "The strongest bonds set the cubic forces' share, which says little of a loosely held atom.", "The carriers' medians are weighted by the heat that each mode carries, and that of the free path needn't be the product of the other two. These medians follow whichever modes still carry the heat, so more scattering can raise them.", "Branches are counted from the lowest at each wavevector.", "The phonons' mesh has 1,134 wavevectors, and a listed mode's share of the heat is that of all its equivalent wavevectors together. The modes nearest Γ also stand for the longer waves that the mesh misses, so their shares, and those of the lowest frequencies, depend on the mesh.", "Tunnelling between branches is in the conductivity, and is left out of the shares of the heat and of the medians.", "Wavevectors q are in the reciprocal axes of the conventional cell.", "The values leave out spin–orbit coupling.", "The remaining notes are on the crystal's structure and ground state.", "The gap in r²SCAN is typically 20 to 30% too narrow, by our tests."], "structure": {"cell": {"a": 5.345, "c": 7.589}, "sites": [["Sr", "2a", 0, 0, 0], ["Zn", "4d", 0, 0.5, 0.25], ["W", "2b", 0, 0, 0.5], ["N", "8i", 0.1998, 0.1998, 0.3548]], "relaxed_in": "r²SCAN", "starting_structure": "a calculated one from the Alexandria database"}, "values": {"conductivity_W_per_m_K": 7.0, "conductivity_by_axis_W_per_m_K": {"a": 7.9, "b": 7.9, "c": 5.2}, "isotopically_pure_conductivity_W_per_m_K": 7.1, "conductivity_in_100_nm_grains_W_per_m_K": 4.7, "conductivity_by_axis_within_one_100_nm_grain_W_per_m_K": {"a": 5.3, "b": 5.3, "c": 3.4}, "frequency_below_which_heat_is_carried_in_100_nm_grains_cm-1": {"50%": 79, "90%": 161}, "percent_of_heat_by_the_lowest_three_branches_in_100_nm_grains": 69, "lattice_thermal_diffusivity_mm2_per_s": 2.9, "isochoric_heat_capacity_MJ_per_m3_K": 2.39, "heat_carriers": {"median_free_path_nm": 42, "median_speed_km_per_s": 2.7, "median_lifetime_ps": 13, "percent_of_heat_capacity_that_carries_half_the_heat": 1.1}, "frequency_below_which_heat_is_carried_cm-1": {"50%": 59, "90%": 144}, "percent_of_heat_by_frequency_cm-1": {"0 to 40": 25, "40 to 60": 26, "60 to 80": 14, "80 to 100": 12, "100 to 120": 5, "120 to 140": 7, "140 to 160": 5, "160 to 180": 3, "over 180": 4}, "percent_of_heat_by_branch": {"1": 21, "2": 31, "3": 27, "4": 3, "5": 4, "6": 3, "7 to 24": 11}, "modes_that_carry_the_most_heat": [{"branch": 3, "at": "q = (1/9, 0, 0)", "equivalent_wavevectors": 4, "frequency_cm-1": 40, "speed_km_per_s": 5.7, "lifetime_ps": 36, "percent_of_heat": 4.5}, {"branch": 3, "at": "q = (1/9, 0, 1/7)", "equivalent_wavevectors": 8, "frequency_cm-1": 50, "speed_km_per_s": 5.4, "lifetime_ps": 24, "percent_of_heat": 4.5}, {"branch": 2, "at": "q = (1/9, 0, 0)", "equivalent_wavevectors": 4, "frequency_cm-1": 21, "speed_km_per_s": 3.0, "lifetime_ps": 120, "percent_of_heat": 4.1}, {"branch": 2, "at": "q = (1/9, 0, 1/7)", "equivalent_wavevectors": 8, "frequency_cm-1": 28, "speed_km_per_s": 3.0, "lifetime_ps": 48, "percent_of_heat": 2.8}, {"branch": 3, "at": "q = (1/9, 1/9, 1/7)", "equivalent_wavevectors": 8, "frequency_cm-1": 65, "speed_km_per_s": 5.2, "lifetime_ps": 16, "percent_of_heat": 2.5}, {"branch": 2, "at": "q = (1/9, 1/9, 0)", "equivalent_wavevectors": 4, "frequency_cm-1": 33, "speed_km_per_s": 3.2, "lifetime_ps": 59, "percent_of_heat": 2.0}, {"branch": 3, "at": "q = (1/9, 1/9, 0)", "equivalent_wavevectors": 4, "frequency_cm-1": 51, "speed_km_per_s": 5.1, "lifetime_ps": 22, "percent_of_heat": 1.9}, {"branch": 1, "at": "q = (1/9, 1/9, 1/7)", "equivalent_wavevectors": 8, "frequency_cm-1": 25, "speed_km_per_s": 3.0, "lifetime_ps": 37, "percent_of_heat": 1.8}], "heat_capacity_weighted_anharmonic_linewidth_percent_of_frequency": 2.6, "cubic_forces_at_classical_thermal_displacements_percent_of_harmonic": 16, "four_phonon_percent_of_heat_carrying_phonons_scattering": 9, "tunnelling_percent_of_conductivity": 4}, "ground_state": {"method": "r²SCAN", "program": "dft", "energy_above_hull_meV_per_atom": 65, "magnetic_order": "none"}, "notes_on_the_results": {"notes": ["The conductivity would be 11% higher without four-phonon scattering, and 1% lower in the relaxation-time approximation.", "Our own correction for the longest sound waves, which phono3py's mesh samples poorly, gives 12% of the conductivity.", "The grains' walls are taken to scatter every phonon. The conductivity in grains includes 0.31 W/(m K) of tunnelling, which was calculated again with the walls' scattering added to the modes' widths. The values by axis within one grain include tunnelling.", "Tunnelling isn't calculated again for the mean values without four-phonon scattering and with one isotope of each element, but is held at 0.30 W/(m K).", "By the fitted force constants, the lowest optical mode at Γ is 130 cm⁻¹, moving the atoms mostly along c, with 73% of its kinetic energy on Sr and 23% on W; and the lowest mode of the waves that double the cell, at q = (1/2, 0, 1/2), is 70 cm⁻¹, with 71% of its kinetic energy on Sr and 18% on Zn. A mode can be low because its atoms are heavy, so these shares needn't show which atom is held most loosely.", "A separate calculation of its harmonic spectrum, by frozen waves, found no imaginary mode at its own wavevectors."]}, "run_times": {"this_property": ["Drawing of randomly displaced supercells: 2 s on 4 vCPUs (AMD EPYC).", "r²SCAN single point, 142 runs: from 8 s (24 atoms, 9 k-points) to 23 s (40 atoms, 9 k-points) on 4 vCPUs (AMD EPYC), summing to 36 min.", "r²SCAN single point, 2 runs (40 atoms, 16 k-points): 11 s each on 16 vCPUs (AMD EPYC).", "r²SCAN DFPT permittivity and Born charges with their ground state (8 atoms, 5×5×5 k-mesh, further k-points of its own for the field's response): 24 s on 4 vCPUs (AMD EPYC).", "phono3py and FourPhonon, phonon Boltzmann transport with three-phonon scattering and randomly sampled four-phonon processes, after a fit of force constants to given forces (8 atoms, 1,134 three-phonon q-points): 2.9 min on 16 vCPUs (AMD EPYC).", "Together these used 3.3 vCPU-hours."]}}